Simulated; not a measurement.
{"formula": "MnCr2SbO8", "space_group": "Cmmm", "property": "Bader charges", "method": {"name": "r²SCAN+U (U = 1.7 eV on Mn and 1 eV on Cr), with Bader's analysis of the density", "program": "our DFT code", "known_error": "In our tests on over 100 crystals, our DFT code's and VASP's mean charges of an element differed by 0.01 e in the median, and by about 0.3 e at most, in perchlorates, where our DFT code's match a calculation with all the electrons."}, "notes": ["Sites are numbered by element in the order of the structure's list, and are given only where an element's atoms differ by 0.05 e or more.", "A Bader charge is not an oxidation state: in a salt it's usually smaller, and in an alloy it also counts how the atoms share the space.", "Our own script averages the atoms' charges, and gives any maximum of the density on a bond between two like atoms of a non-metal or metalloid to those atoms.", "Electrons between the atoms, as in an electride, count as an atom's unless the density has a maximum there.", "The values leave out spin–orbit coupling.", "The remaining notes are on the crystal's structure and ground state.", "r²SCAN+U can choose the wrong magnetic order, or give one to a crystal that really has none."], "caution": "The crystal's structure or ground state is in some doubt; see the notes after the results.", "values": {"mean_charges_e": {"Mn": 2.05, "Cr": 2.02, "Sb": 3.11, "O": -1.15}, "charges_of_unlike_sites_e": {"O1": -1.05, "O2": -1.22, "O3": -1.17}, "mean_basin_volumes_Å3": {"Mn": 6.7, "Cr": 7.2, "Sb": 8.8, "O": 11.4}}, "structure": {"cell": {"a": 6.327, "b": 6.399, "c": 5.967}, "sites": [["Mn", "2a", 0, 0, 0], ["Cr", "4l", 0, 0.5, 0.2414], ["Sb", "2d", 0, 0, 0.5], ["O", "4g", 0.3016, 0, 0], ["O", "4h", 0.3088, 0, 0.5], ["O", "8n", 0, 0.1946, 0.2406]], "relaxed_in": "r²SCAN+U (U = 1.7 eV on Mn and 1 eV on Cr)", "starting_structure": "a calculated one from the Alexandria database"}, "ground_state": {"method": "r²SCAN+U", "program": "our DFT code", "energy_above_hull_meV_per_atom": 19, "magnetic_order": "ferrimagnetic", "kind_of_order_is_decided_in_this_method": false}, "notes_on_the_results": {"notes": ["The remaining notes are on the crystal's structure and ground state.", "The magnetic order is undecided, since the lowest states are too close to rank with confidence.", "The ground state's Fermi level lies about 0.7 eV below a gap of about 0.4 eV, with 1 hole between them for every 12 atoms.", "The crystal comes out as a metal with its U, which suits insulators: a U favours moments, and an order of charges or orbitals that would open a gap can be missed."]}, "run_times": {"this_property": ["Our DFT code, r²SCAN+U single point with Bader charges (12 atoms, 768 k-points, spin-polarised): 44 s on 16 vCPUs (AMD EPYC)."]}}